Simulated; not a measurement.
{"formula": "V2Pd3", "space_group": "Cmcm", "property": "relaxed structure and formation energy", "method": {"name": "r²SCAN", "program": "dft", "known_error": "On magnetic metals in our tests, it missed measured formation enthalpies by 0.08 eV per atom and volumes by 2% on average. Its competing phases and elements may have used any of our builds. Put on one zero, their energies agreed within 0.13 meV per atom in nine of ten, but about one magnetic run in fifty ended in another state."}, "notes": ["A learned potential took the relaxation's first steps, and DFT finished it. No distortion of lower symmetry was looked for, except any that an order of spins or orbitals brings, so the crystal may be unstable against one.", "The hull is built from a list of measured and predicted phases of these elements, in the same method. Most of those were relaxed by a learned potential and then loosely by DFT, which in a few left the potential's cell as it was.", "In our tests the cohesive energies of 22 transition metals missed by 0.4 eV per atom on average, and a compound carries its elements' errors in proportion.", "The states at the Fermi level are averaged over about 0.1 eV.", "A label such as Pd1 counts that element's sites, in the structure's order.", "The formation energy is relative to bcc V and fcc Pd (ferromagnetic in r²SCAN, unlike the real metal; the moments lower that metal by about 10 meV per Pd atom).", "r²SCAN can give a metal moments that are too large, or that the real one lacks, and can choose the wrong order.", "r²SCAN's large moments on V made several metals' volumes over 5% too large in our tests."], "structure": {"cell": {"a": 13.839, "b": 4.7, "c": 4.45}, "sites": [["V", "8g", 0.1014, 0.1839, 0.25], ["Pd", "4c", 0, 0.6768, 0.25], ["Pd", "8g", 0.1965, 0.6795, 0.25]], "relaxed_in": "r²SCAN", "before_relaxation": {"source": "a calculated one from the Alexandria database", "space_group": "Cmcm", "cell": {"a": 13.882, "b": 4.735, "c": 4.46}, "sites": [["V", "8g", 0.1013, 0.1827, 0.25], ["Pd", "4c", 0, 0.6791, 0.25], ["Pd", "8g", 0.1963, 0.6804, 0.25]]}}, "values": {"formation_energy_eV_per_atom": -0.26, "energy_above_hull_meV_per_atom": 33, "cohesive_energy_eV_per_atom": 4.59, "band_gap_eV": 0.0, "states_at_fermi_level_per_eV_per_atom": 0.84, "unenhanced_sommerfeld_coefficient_mJ_per_K2_per_mol_of_atoms": 1.97, "density_g_per_cm3": 9.66, "volume_Å3_per_atom": 14.47, "magnetic_order": "antiferromagnetic", "kind_of_order_is_decided_in_this_method": true, "net_moment_μB_per_formula_unit": 0.0, "dimensions_of_bonding": 3, "is_polar": false, "nearest_neighbours_Å": {"V–Pd": 2.66}, "neighbours": {"V": "9 Pd at 2.66 to 2.80 Å and 3 V (1 at 2.81 and 2 at 2.82 Å) [anticuboctahedron]", "Pd1": "8 V (6 at 2.71 and 2 at 2.77 Å) and 4 Pd (2 at 2.72 and 2 at 2.78 Å) [anticuboctahedron]", "Pd2": "5 V at 2.66 to 2.80 Å and 7 Pd at 2.72 to 2.79 Å [anticuboctahedron]"}, "lowest_mixture_of_other_formulas": [{"formula": "VPd2", "space_group": "Immm", "share_of_atoms": 0.75, "formation_energy_eV_per_atom": -0.314, "structure_is_from": "the Materials Project"}, {"formula": "V3Pd2", "space_group": "I4/mmm", "share_of_atoms": 0.25, "formation_energy_eV_per_atom": -0.228, "structure_is_from": "OQMD"}], "energy_above_that_mixture_meV_per_atom": 33}, "notes_on_the_results": {"notes": ["Another structure of this formula, one from Alexandria in space group I4/mmm, lies 3 meV per atom above the crystal, which counts as a tie, and has nearly the same volume."]}, "run_times": {"relaxation_and_ground_state": ["The learned potential PET-OMat, first guess at the structure, which DFT may not use (10 atoms): 8 s on 4 vCPUs (AMD EPYC).", "r²SCAN single point, 5 runs (10 atoms): from 14 s (64 k-points, spin-polarised) to 51 s (288 k-points, spin-polarised, light settings) on 4 vCPUs (Intel Xeon), summing to 2.9 min.", "r²SCAN single point, 18 runs (spin-polarised): from 10 s (20 atoms, 144 k-points, light settings) to 59 s (20 atoms, 336 k-points) on 16 vCPUs, summing to 9.0 min.", "r²SCAN relaxation, 5 runs (spin-polarised): from 17 s (10 atoms, 280 k-points, 6 steps) to 42 s (20 atoms, 140 k-points, 7 steps) on 16 vCPUs (Intel Xeon), summing to 2.8 min.", "r²SCAN single point with band energies (20 atoms, 336 k-points, bands at 234 k-points, spin-polarised): 3.0 min on 16 vCPUs (Intel Xeon).", "Together these used 4.1 vCPU-hours."]}}